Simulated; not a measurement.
{"formula": "CoSi", "space_group": "P2_13", "property": "dilute substitutional solute", "of": {"solute": "B", "on_the_site_of": "Si"}, "method": {"name": "r²SCAN supercell, relaxed in a fixed cell and corrected for its strain", "program": "dft", "known_error": "In pure non-magnetic metals, plain r²SCAN missed 22 measured heats of solution by 0.13 eV on average and up to 0.5, 32 changes of volume by 0.6 Å³ and up to 3.8, with transition metals' the worst, and 18 bindings with a vacancy by 0.07 eV and up to 0.2, and all three heats at saturation were 0.3 to 0.7 eV too high; no compound was checked."}, "notes": ["One atom of B took the place of one of Si in a supercell of 72 atoms that repeats every 9.8 Å, and the atoms were relaxed in the fixed cell.", "No site between the atoms was calculated, and B usually prefers one in a metal. Each relaxation kept its starting symmetry, so a lower form with less would have been missed. Zero-point motion and the entropy of vibrations are left out."], "caution": "The crystal's structure or ground state is in some doubt; see the notes after the results.", "structure": {"cell": {"a": 4.383}, "sites": [["Co", "4a", 0.1043, 0.1043, 0.1043], ["Si", "4a", 0.4064, 0.4064, 0.4064]], "relaxed_in": "r²SCAN", "starting_structure": "a measured one from the Crystallography Open Database"}, "values": {"replaces": "Si", "heat_of_solution_from_its_element_eV": 0.67, "chemical_potential_of_the_replaced_atom_for_that_heat_from_its_element_eV": -0.96, "heat_of_solution_at_saturation_eV": 1.24, "change_of_volume_Å3_per_solute_atom": -4.5}, "ground_state": {"method": "r²SCAN", "program": "dft", "energy_above_hull_meV_per_atom": 0, "magnetic_order": "none"}, "notes_on_the_results": {"notes": ["Its heat of solution on Si is 0.67 eV, counted from α-rhombohedral B (space group R-3m). That is for the growth of the host that favours the solute most, with a chemical potential, counted from the element at 0 K, of −0.96 eV for Si, in equilibrium with elemental Co. At saturation the heat on Si is 1.24 eV, with chemical potentials, counted from the elements at 0 K, of −0.57 eV for B and −0.96 eV for Si, in equilibrium with solid CoB from the Materials Project. The higher that is, the less dissolves there. The other elements' sites weren't calculated, and may be cheaper.", "Relaxing moves the nearest atoms: 7 Co by up to 0.12 Å inwards; 6 Si by 0.03 Å inwards on average. By the cell's stress and the host's bulk modulus, each atom of B would shrink the crystal by 4.5 Å³, or 43% of a mean atom's volume. For the fixed cell's strain, 0.01 eV has been taken off its energy there. No moment was put on the solute.", "The remaining notes are on the crystal's structure and ground state.", "Learned potentials relaxed some other structures of this formula and put them higher, and DFT didn't calculate them, so one may still be lower."]}, "run_times": {"this_property": ["Choice of a supercell: 2 s on 16 vCPUs (AMD EPYC).", "r²SCAN single point, 3 runs (8 atoms, 1,944 k-points): 4 s each on one H100 GPU, summing to 11 s.", "r²SCAN single point, 2 runs (72 atoms): 4.9 min (3×3×3 k-mesh, spin-polarised) and 5.4 min (6×6×6 k-mesh) on 16 vCPUs (AMD EPYC).", "r²SCAN relaxation in a fixed cell, 2 runs (72 atoms, 3×3×3 k-mesh): 85 s (4 steps) and 1.7 min (5 steps) on 16 vCPUs (AMD EPYC).", "Together these used 3.6 vCPU-hours and 11 s of an H100.", "Its runs, timed or not, include those on the perfect crystal, but not any shared ones behind its elements' energies and its competing phases."]}}